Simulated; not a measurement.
{"formula": "NbPdAu", "space_group": "I4mm", "property": "Bader charges", "method": {"name": "r²SCAN, with Bader's analysis of the density", "program": "our DFT code", "known_error": "In our tests on over 100 crystals, our DFT code's and VASP's mean charges of an element differed by 0.01 e in the median, and by about 0.3 e at most, in perchlorates, where our DFT code's match a calculation with all the electrons."}, "notes": ["A Bader charge is not an oxidation state: in a salt it's usually smaller, and in an alloy it also counts how the atoms share the space.", "Our own script averages the atoms' charges, and gives any maximum of the density on a bond between two like atoms of a non-metal or metalloid to those atoms.", "Electrons between the atoms, as in an electride, count as an atom's unless the density has a maximum there.", "The values leave out spin–orbit coupling."], "caution": "The crystal's structure or ground state is in some doubt; see the notes after the results.", "values": {"mean_charges_e": {"Nb": 1.05, "Pd": -0.5, "Au": -0.56}, "mean_basin_volumes_Å3": {"Nb": 14.1, "Pd": 16.7, "Au": 18.8}}, "structure": {"cell": {"a": 2.855, "c": 12.171}, "sites": [["Nb", "2a", 0, 0, 0], ["Pd", "2a", 0, 0, 0.342], ["Au", "2a", 0, 0, 0.6709]], "relaxed_in": "r²SCAN", "starting_structure": "a calculated one from the Alexandria database"}, "ground_state": {"method": "r²SCAN", "program": "our DFT code", "energy_above_hull_meV_per_atom": 88, "magnetic_order": "none"}, "notes_on_the_results": {"notes": ["The remaining notes are on the crystal's structure and ground state.", "The crystal lies 88 meV per atom above another structure of this formula, one from Alexandria in space group Pnma."]}, "run_times": {"this_property": ["Our DFT code, r²SCAN single point with Bader charges (3 atoms, 4,608 k-points): 13 s on 4 vCPUs (AMD EPYC)."]}}